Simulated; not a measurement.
{"formula": "LaFeGe3", "space_group": "Cmmm", "property": "orbital make-up of the electronic states", "method": {"name": "r²SCAN, with Löwdin's projections of the states", "program": "our DFT code", "known_error": "In our tests on 61 crystals, our DFT code and VASP agreed within 0.05 eV on a centre and 1 point on a share nine times in ten, but another choice of orbitals often changes a share by 10 to 60% of itself, and typically moves a centre by 0.1 eV, or by 0.3 for an early metal's d and 0.7 for a metal's p."}, "notes": ["Our DFT code projects the states on free atoms' orbitals, made orthogonal by Löwdin's method, and our own script averages over energy, so counts and shares are approximate.", "A shell's centre is the mean energy of the middle 80% of its filled states, over all its element's atoms, and its marks are the means around their 10% and 90% points. Its count includes its share of the bonds, so a formally empty shell has one too.", "Energies are from the Fermi level, and states are counted down to −12 eV, or −17 for La 5d, Ge 4s and Ge 4p. A shell may have gaps between its marks, so its centre is a mean and needn't be a level. Weight in a distant band can pull a mark far out, and the centre too.", "Densities of states are of both spins, and are converged to about 5%, except beside narrow peaks and in dips. Those at the Fermi level are averaged over about 0.1 eV, so beside a steep edge they take in its tail.", "The rest of the states lies in shells that aren't named, such as most elements' outer s, or in no orbital, as between the atoms. Most metals' empty p shells aren't projected on, so their neighbours' counts and shares take in part of that weight.", "The d shell of La is wide enough to take in part of the neighbours' states, so its weight in the filled states and at the Fermi level can be too high.", "The f shell of La is empty in the free atom, so its count is mixed in from other states, and its weight in the filled states and at the Fermi level depends much on the projection.", "The remaining notes are on the crystal's structure and ground state.", "r²SCAN puts the magnetic metals Cr, Fe and Co too low in energy beside many of their compounds, so one that has been made can seem unstable, most of all where that element is among its competing phases.", "r²SCAN can give a metal moments that are too large, or that the real one lacks, and can choose the wrong order."], "caution": "The crystal's structure or ground state is in some doubt; see the notes after the results.", "structure": {"cell": {"a": 4.285, "b": 21.785, "c": 4.338}, "sites": [["La", "4i", 0, 0.1683, 0], ["Fe", "4j", 0, 0.3964, 0.5], ["Ge", "4i", 0, 0.4432, 0], ["Ge", "4j", 0, 0.0567, 0.5], ["Ge", "4j", 0, 0.2854, 0.5]], "relaxed_in": "r²SCAN", "starting_structure": "a calculated one from the Alexandria database"}, "values": {"filled_shells": {"La 5d": {"electrons_per_atom": 2.2, "centre_eV": -2.61, "lower_mark_eV": -8.4, "upper_mark_eV": -0.4}, "La 4f": {"electrons_per_atom": 0.2, "centre_eV": -1.73, "lower_mark_eV": -5.5, "upper_mark_eV": -0.3}, "Fe 3d": {"electrons_per_atom": 6.8, "centre_eV": -2.28, "lower_mark_eV": -3.9, "upper_mark_eV": -0.5}, "Ge 4s": {"electrons_per_atom": 1.4, "centre_eV": -8.64, "lower_mark_eV": -10.8, "upper_mark_eV": -4.8}, "Ge 4p": {"electrons_per_atom": 2.8, "centre_eV": -2.98, "lower_mark_eV": -7.3, "upper_mark_eV": -0.9}}, "states_at_the_fermi_level_per_eV_per_atom": 0.37, "mean_states_per_eV_per_atom_in_ranges_from_the_fermi_level": {"−1.5 to 0 eV": 0.65, "−0.3 to 0 eV": 0.49, "0 to 0.3 eV": 0.31, "0 to 1.5 eV": 0.5}, "shares_at_the_fermi_level_percent": {"Fe 3d": 40, "La 5d": 26, "Ge 4p": 25, "Ge 4s": 3, "La 4f": 3, "the rest": 4}, "states_at_the_fermi_level_per_eV_per_atom_of_its_element": {"La 5d": 0.48, "La 4f": 0.051, "Fe 3d": 0.75, "Ge 4s": 0.018, "Ge 4p": 0.15}}, "ground_state": {"method": "r²SCAN", "program": "our DFT code", "energy_above_hull_meV_per_atom": 58, "magnetic_order": "antiferromagnetic"}, "notes_on_the_results": {"notes": ["Within 1.5 eV of the Fermi level the density of states, per eV and atom and averaged over about 0.1 eV, is highest (0.82) at −1.25 eV. Within 1.5 eV of the Fermi level it is lowest (0.30) at +0.15 eV.", "The remaining notes are on the crystal's structure and ground state.", "Another structure of this formula, a measured one (COD 2204979) in space group I4mm, lies 26 meV per atom below the crystal."]}, "run_times": {"this_property": ["Our DFT code, r²SCAN single point with density of states (20 atoms, 9×9×9 k-mesh, 16×16×16 k-mesh for the density of states, spin-polarised): 15 min on 16 vCPUs (Intel Xeon)."]}}